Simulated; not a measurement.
{"fragment": "CH3N(C)CHCH", "formula": "C4H5N", "face": "CoAl(110)", "about": "Part of a network of reactions for the thermal atomic layer deposition of CoAl on itself. The slab was cut from the crystal at rev-vdW-DF2's lattice (a = 2.839 Å), and is 6.2 Å thick, with its lowest 50% of atoms held and Al and Co outermost. It's the face that NiAl and RhAl have lowest in rev-vdW-DF2, and its surface energy is 5% above that of CoAl's own lowest, (210), at the middle of the film's range of chemical potentials. In rev-vdW-DF2's tests of this slab with Cl, CO and an adatom, a finer k-mesh than the energies' moved an energy of adsorption by up to 0.02 eV (0.8%), a wider cell (where the site was the same) by 0.006 eV (0.3%), and more held layers by 0.04 eV (1.9%), where the percentages are of those energies' mean size. The clean slab has no moment in rev-vdW-DF2, but r²SCAN+rVV10 has a magnetic state that is 41 meV an atom lower, which isn't used.", "method": "Plane-wave PAW DFT. rev-vdW-DF2 made the structures and vibrations, from starts that learned potentials proposed, and r²SCAN+rVV10, optB88-vdW and RPBE are single points on those structures. optB88-vdW is close kin to rev-vdW-DF2, so their agreement shows little, and RPBE has no dispersion, so it binds large fragments too weakly. A star marks what is adsorbed. Each fragment is alone in its cell on a clean face, where a film that grows is crowded and rough. Energies are electronic, with no zero-point energy unless they say so. The slab is Al32Co32, with its lowest 32 atoms held, in a cell of 0.91 nm² by 25 Å, with a dipole correction. Its k-mesh is 2×2 shifted for structures and 3×3 shifted for energies, which are extrapolated from a Gaussian smearing of 0.2 eV. Each energy had a search for lower electronic states. rev-vdW-DF2's also tested for a magnet, and the other methods have spin only where it found one. Free molecules and solids were relaxed in rev-vdW-DF2 too, in cells and meshes of their own, and each method has one cutoff for them and the slab. Atoms count as bonded within 1.22 times the sum of their covalent radii plus 0.1 Å, and hollows of different stacking aren't told apart. Wavenumbers are with the slab held still, so by the reduced mass the stretch of a bond to one of its atoms is too low, by up to about half where that atom is much the lighter.", "search": "The learned potential PET-MAD relaxed 112 starts, which were made by docking it at random sites. It then tried 96 changes to the lowest. Another learned potential relaxed 144 more starts. DFT relaxed 2 of the proposed structures.", "known_errors": ["Against 9 binding energies of H, O and small molecules on Ru, Rh and Ir, derived from measurements, the mean absolute error was 0.33 eV (29% of the mean size) in rev-vdW-DF2, 0.49 (43%) in r²SCAN+rVV10, 0.33 (29%) in optB88-vdW and 0.29 (25%) in RPBE. In rev-vdW-DF2, all of them were too strong. RPBE's error is mostly that of NH₃ and two alkanes, which it binds too weakly or not at all. In rev-vdW-DF2, 7 differences between them of over 0.2 eV (0.61 on average) were 25% off, and 100% had the right sign. So rev-vdW-DF2 missed our pass mark (0.2 eV and 25%, with differences under 50% off and 85% right in sign). Trends between faces are barely tested. No measured case had a halogen, a precursor or a large ligand, or was on Mo or a compound.", "A random 75 early fragments were searched again, about three times as hard and from another seed. In rev-vdW-DF2 that found a state over 0.1 eV lower (3% of a mean formation energy) in 6 of them, by at most 0.8 eV. The larger ones among them had had about 50 to 65 starts on PET-MAD, where later ones have 112."], "first_starts_that_became_something_else_on_PET-MAD": {"CH3NC* + C2H2*": 5, "cyclo[CCHCHN(CH3)]*": 3, "CH3N(C)CHC* + H*": 1, "CH3N(CH)CHC*": 1}, "formation_energy_eV": {"reaction": "4 CH4(g) + NH3(g) → CH3N(C)CHCH* + 7 H2(g)", "rev-vdW-DF2": 3.74, "r²SCAN+rVV10": 4.16, "optB88-vdW": 3.87, "RPBE": 5.33, "range": "1.59 eV, 37% of their mean size (0.42 eV without RPBE)", "signs": "agree"}, "in_rev-vdW-DF2": {"bonded": "C to 2 Al and 2 Co (×2); H to 1 Co", "bonds_to_the_slab_Å": {"C1–Co(s)": [1.83, 1.88], "C1–Al(s)": [2.39, 2.4], "C9–Co(s)": [1.97, 2.03], "C9–Al(s)": [2.5, 2.51], "H10–Co(s)": [1.73]}, "own_bonds_Å": {"C1–N2": 1.36, "N2–C3": 1.46, "N2–C7": 1.39, "C7–C9": 1.38, "C9–H10": 1.18}, "bader_charge_e": -1.33, "bader_charges_e": {"C1": -0.36, "N2": -1.15, "C3": 0.32, "C7": 0.37, "C9": -0.66}, "work_function_eV": {"clean": 5.0, "with_it": 3.85}, "d_band_centre_of_the_bonded_atoms_when_clean_eV": -0.72, "moment_of_the_cell_μB": 0.62, "largest_move_of_a_slab_atom_Å": 0.2, "wavenumbers_cm-1": "40 74 143 158 227 285 346 392 467 470 562 591 696 753 965 1051 1094 1171 1218 1318 1383 1420 1435 1440 1461 2209 2944 3006 3053 3071", "poses_and_their_eV_above_it_on_the_structures_mesh": [["C to 2 Al and 2 Co (×2); H to 1 Co", 0.0], ["C to 1 Al and 2 Co (×2)", 0.7]], "structure_Å": "C1 0.00 0.00 1.13; N2 0.27 0.39 2.41; C3 -0.24 -0.32 3.58; H4 0.59 -0.71 4.18; H5 -0.85 -1.15 3.21; H6 -0.86 0.35 4.19; C7 1.07 1.52 2.53; H8 1.31 1.86 3.54; C9 1.49 2.12 1.35; H10 2.16 3.05 1.61; Al(s) -1.76 1.14 -0.02; Al(s) 1.66 -1.29 -0.02; Co(s) 0.78 1.10 -0.18; Co(s) -0.78 -1.11 -0.10; Al(s) 3.27 0.99 -0.01; Al(s) -0.16 3.41 -0.01; Co(s) 2.32 3.28 -0.09"}, "doubts": ["Some of these results are doubtful; see the notes after them."], "notes_on_the_results": {"doubts": ["It has a moment, but r²SCAN+rVV10 would make the whole slab a magnet. So that method ran without spin, and its energy includes rev-vdW-DF2's change with spin, of -0.01 eV.", "It had the program's warning on its electronic state: unconfirmed state."]}, "run_times": ["a search for a fragment's poses with the learned potential PET-MAD (74 atoms): 458 s on 16 vCPUs (AMD EPYC).", "relaxations with a learned potential, and not DFT (74 atoms): 23 s on one shared H100.", "rev-vdW-DF2 relaxation of a slab, 3 runs (64 to 74 atoms): 17 to 148 s each on 16 vCPUs (AMD EPYC, Intel Xeon).", "rev-vdW-DF2 single point on a slab, with a search for lower electronic states, 4 runs (64 to 74 atoms): 11 to 411 s each on 16 vCPUs (AMD EPYC).", "r²SCAN+rVV10 single point on a slab, with a search for lower electronic states, 2 runs (64 to 74 atoms): 66 to 84 s each on 16 vCPUs (AMD EPYC).", "optB88-vdW single point on a slab, with a search for lower electronic states, 2 runs (64 to 74 atoms): 23 to 583 s each on 16 vCPUs (AMD EPYC).", "RPBE single point on a slab, with a search for lower electronic states, 2 runs (64 to 74 atoms): 18 to 821 s each on 16 vCPUs (AMD EPYC).", "rev-vdW-DF2 force constants of an adsorbate by finite differences in the DFT code, 2 runs (74 atoms): 356 to 970 s each on 16 vCPUs (AMD EPYC, Intel Xeon)."]}